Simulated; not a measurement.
{"material": "amorphous SiO₂/largely crystalline HfO₂ with an oxide layer of Te", "family": "dipole layers between amorphous silica and largely crystalline hafnia", "design": {"dopant": "Te", "codopant": null, "share": 50}, "added_cations_1e14_per_cm2": {"Te": 7.26}, "method": "Learned potentials made this structure. NEP89 quenched the two films, and PET-MAD relaxed them, and then, with every mass set to 25 u, melted the middle of the stack at 5000 K, held it at 3200 K for 4.5 ps, cooled it to 1400 K in 9 ps and then to 100 K, and relaxed it. r²SCAN at 500 eV (PAW, Γ point, dipole correction) then relaxed it for up to 12 steps, towards 0.12 eV/Å. Atoms tagged 0 stayed where the potentials put them, and those tagged 2 moved as one body. The undoped stacks' and crystalline oxides' values were calculated beforehand in the DFT code, with the same PAW files. A threshold shift is the vacuum step of a blank, which is the same stack with a layer of HfO₂, less this stack's.", "check_against_measurements": "This method missed its check: for six elements, differences between mean shifts were 0.32 V off, where 0.25 was allowed and predicting no change gives 0.44. That supports a large change's direction, and not its size. The other quantities are unchecked. No measured shift was compared for Te.", "limits": "There is no silicon channel, gate metal or fixed charge, and the layer was put at the interface by hand. The potentials have no explicit long-range electrostatics. PET-MAD's energies favour large dipoles more than r²SCAN's do, so it probably exaggerates differences between layers. The slab's free faces can set its gap. The melt's height is fixed by an assumed volume for each oxide, which the added thickness mostly repeats.", "note": "This is one small glass. Its step scatters from glass to glass by 0.6 to 1.2 V, depending on the layer, so only the mean of many is a prediction. A state's shares are as the DFT code divides it among the atoms, and another division would give other shares.", "zero_of_the_shifts": "The blank only adds HfO₂ to HfO₂, which should shift nothing, yet its vacuum step lies 0.26 ± 0.05 V from that of the stack with no layer, for an unknown cause. So the zero of these shifts is unsure by about that much, and those from the blank were mostly more negative than the measured ones.", "threshold_shift_of_all_cells_V": {"mean": -0.907, "standard_error": 0.072, "cells": 128, "mean_from_the_stack_with_no_layer": -0.642}, "r2SCAN": {"vacuum_step_hafnia_less_silica_eV": 0.238, "slab_gap_eV": 2.805, "highest_filled_state_shares": {"O": 0.93, "Si": 0.0, "Hf": 0.05, "Te": 0.02}, "lowest_empty_state_shares": {"O": 0.44, "Si": 0.01, "Hf": 0.05, "Te": 0.5}, "threshold_shift_V": -1.34, "largest_force_left_eV_per_angstrom": 0.642, "dopants": {"Te": {"effective_coordination_number": 3.33, "oxygen_bond_angstrom": 1.936, "share_of_its_oxygens_on_Si": 0.17, "share_of_its_oxygens_on_Hf": 0.71}}, "Si_O_Si_bridges": 46, "oxygens_on_one_Si": 4, "O_O_bonds": 0}, "structure_from_the_learned_potentials": {"cell_angstrom": [10.5, 10.5, 30.0], "elements": "O Si O Si O O Si Si O Si O Si O O O O Si O O O O Si Si O O O Si O O O O O Si O O O O Si O O O O Si O O Si Si Si O O O Si O O Si O O O O O O Si Si O O O O O Si Si Si Si O O O O O Hf O Hf O Hf O O O O Hf O O O Hf O O O Hf Hf O O O O O Hf O O O Hf O O O O O Hf Hf Hf Hf Hf Hf O O Hf O O O O Hf Hf O Hf O O Hf O Hf O O O O Hf Hf Hf O O O O O O O O O O O Te Te O O Te O O Te O Te Te O O O O Te Te", "tags": "110001111000001110101000011001101010100010010100000011001001111111111100121211121111221212211211111221221222122112122122212212122222111122121211111111111111111111111111", "positions_angstrom": [[2.338, 0.119, 13.209], [6.867, 2.245, 11.13], [5.775, 4.204, 5.451], [0.482, 7.724, 6.094], [7.397, 4.171, 7.461], [2.849, 3.665, 9.838], [5.505, 10.357, 10.687], [4.277, 7.912, 11.639], [6.809, 3.503, 12.116], [7.151, 4.893, 6.014], [1.87, 5.605, 8.33], [2.647, 4.184, 8.34], [4.549, 8.046, 6.352], [10.038, 4.964, 7.326], [6.907, 2.581, 9.549], [7.054, 5.306, 10.38], [6.362, 6.586, 9.715], [0.224, 9.252, 5.55], [7.577, 7.671, 9.63], [6.677, 8.81, 7.465], [5.586, 1.294, 11.413], [1.114, 0.074, 6.003], [10.056, 5.0, 5.695], [2.691, 8.866, 8.256], [0.391, 0.531, 7.371], [1.024, 4.414, 11.637], [2.501, 3.818, 11.388], [0.072, 7.45, 7.67], [1.223, 1.496, 5.222], [10.196, 5.835, 9.839], [0.26, 1.374, 12.06], [8.544, 4.627, 5.19], [2.91, 9.503, 9.72], [0.797, 4.043, 5.214], [2.662, 2.313, 11.989], [3.434, 2.932, 5.506], [6.868, 10.12, 9.853], [5.918, 7.465, 6.983], [4.088, 4.281, 7.605], [10.306, 6.548, 5.212], [1.722, 6.003, 13.762], [8.363, 1.619, 7.556], [0.286, 5.98, 8.35], [9.593, 3.287, 10.438], [2.669, 10.062, 6.056], [7.368, 5.011, 11.962], [9.507, 0.617, 8.178], [7.537, 9.067, 8.811], [5.611, 6.534, 8.276], [2.092, 7.518, 6.042], [8.942, 9.605, 8.283], [4.738, 3.371, 6.408], [8.187, 1.413, 11.598], [9.944, 0.938, 9.671], [7.131, 2.637, 7.946], [1.788, 3.089, 7.468], [9.011, 5.166, 12.117], [5.706, 2.26, 7.179], [6.842, 6.506, 6.046], [6.722, 5.903, 13.094], [4.33, 10.27, 9.593], [9.623, 1.758, 10.98], [3.279, 5.781, 13.427], [0.725, 6.825, 16.307], [5.196, 6.97, 10.748], [2.948, 8.28, 10.796], [5.148, 9.283, 11.865], [1.952, 0.098, 10.484], [1.799, 0.927, 11.87], [10.082, 4.714, 10.993], [1.808, 2.898, 5.83], [3.081, 8.616, 6.69], [9.356, 2.428, 20.49], [2.11, 9.032, 24.806], [8.732, 5.237, 21.133], [5.61, 9.03, 24.802], [3.768, 4.195, 19.528], [0.426, 7.768, 20.787], [10.241, 4.365, 18.591], [3.861, 2.632, 24.368], [8.973, 8.118, 17.88], [5.127, 8.779, 16.428], [8.074, 0.453, 18.818], [8.787, 0.349, 16.399], [3.863, 4.102, 22.977], [7.363, 4.101, 22.986], [3.897, 9.561, 20.337], [2.119, 6.589, 24.75], [8.943, 7.89, 20.84], [0.36, 4.105, 22.989], [7.36, 2.628, 24.372], [8.358, 7.566, 15.139], [5.614, 0.127, 21.056], [9.11, 6.588, 24.757], [3.95, 6.378, 20.629], [0.369, 1.056, 20.595], [8.518, 2.97, 17.655], [2.604, 8.104, 20.826], [6.354, 7.571, 17.562], [2.114, 3.781, 24.798], [7.364, 1.376, 22.786], [9.79, 9.906, 17.949], [3.869, 6.63, 22.791], [0.353, 1.379, 22.791], [1.842, 3.919, 17.393], [5.613, 5.219, 23.274], [0.358, 9.35, 22.992], [7.363, 6.628, 22.795], [6.76, 2.773, 19.904], [3.859, 9.35, 22.985], [9.108, 3.779, 24.806], [7.415, 1.1, 20.686], [1.704, 4.853, 19.239], [3.862, 7.881, 24.378], [2.35, 0.506, 17.502], [0.36, 7.884, 24.385], [9.11, 5.22, 23.281], [10.117, 4.522, 15.399], [5.612, 1.336, 24.738], [7.361, 7.88, 24.382], [3.859, 1.375, 22.786], [9.122, 0.116, 21.26], [7.363, 9.348, 22.987], [5.612, 6.586, 24.751], [2.073, 7.691, 17.607], [0.359, 2.632, 24.376], [2.105, 5.486, 21.169], [5.612, 10.464, 23.269], [0.363, 6.631, 22.8], [9.108, 9.032, 24.81], [2.109, 10.468, 23.274], [5.608, 3.778, 24.798], [8.401, 3.909, 19.61], [3.927, 4.892, 14.601], [1.701, 2.834, 20.336], [3.923, 7.23, 13.05], [2.109, 1.34, 24.742], [9.109, 10.468, 23.275], [7.32, 6.814, 20.742], [2.114, 5.221, 23.276], [0.308, 9.541, 19.739], [9.107, 1.337, 24.749], [0.721, 6.764, 19.128], [5.269, 7.961, 20.395], [2.144, 1.7, 15.712], [5.68, 5.48, 21.192], [1.06, 9.483, 17.028], [5.937, 10.339, 17.4], [3.625, 10.235, 15.792], [3.488, 4.845, 12.113], [3.314, 9.314, 18.36], [4.913, 5.332, 16.198], [7.282, 1.253, 17.18], [3.483, 7.566, 16.285], [6.197, 4.081, 16.008], [7.974, 6.68, 17.23], [3.141, 6.35, 18.717], [2.271, 0.232, 21.128], [3.434, 1.082, 14.506], [0.614, 1.187, 18.385], [0.053, 6.234, 14.699], [3.622, 2.535, 20.419], [3.595, 1.31, 18.917], [6.082, 9.332, 14.766], [5.712, 6.937, 15.208], [7.573, 5.81, 18.953], [0.033, 3.25, 17.006], [6.946, 7.799, 13.907]]}, "structure_after_r2SCAN": {"cell_angstrom": [10.5, 10.5, 30.0], "elements": "O Si O Si O O Si Si O Si O Si O O O O Si O O O O Si Si O O O Si O O O O O Si O O O O Si O O O O Si O O Si Si Si O O O Si O O Si O O O O O O Si Si O O O O O Si Si Si Si O O O O O Hf O Hf O Hf O O O O Hf O O O Hf O O O Hf Hf O O O O O Hf O O O Hf O O O O O Hf Hf Hf Hf Hf Hf O O Hf O O O O Hf Hf O Hf O O Hf O Hf O O O O Hf Hf Hf O O O O O O O O O O O Te Te O O Te O O Te O Te Te O O O O Te Te", "tags": "110001111000001110101000011001101010100010010100000011001001111111111100121211121111221212211211111221221222122112122122212212122222111122121211111111111111111111111111", "positions_angstrom": [[2.562, 0.246, 13.252], [6.888, 2.314, 11.154], [5.775, 4.204, 5.451], [0.482, 7.724, 6.094], [7.397, 4.171, 7.461], [2.882, 3.75, 9.858], [5.556, 10.335, 10.728], [4.318, 7.841, 11.647], [6.783, 3.611, 12.097], [7.151, 4.893, 6.014], [1.87, 5.605, 8.33], [2.647, 4.184, 8.34], [4.549, 8.046, 6.352], [10.038, 4.964, 7.326], [6.937, 2.597, 9.552], [7.156, 5.29, 10.298], [6.387, 6.558, 9.708], [0.224, 9.252, 5.55], [7.575, 7.673, 9.617], [6.677, 8.81, 7.465], [5.654, 1.285, 11.44], [1.114, 0.074, 6.003], [10.056, 5.0, 5.695], [2.691, 8.866, 8.256], [0.391, 0.531, 7.371], [1.226, 4.765, 11.711], [2.576, 3.904, 11.426], [0.072, 7.45, 7.67], [1.223, 1.496, 5.222], [10.203, 5.824, 9.834], [0.252, 1.118, 12.12], [8.544, 4.627, 5.19], [2.956, 9.48, 9.737], [0.797, 4.043, 5.214], [2.494, 2.373, 11.927], [3.434, 2.932, 5.506], [6.914, 10.126, 9.874], [5.918, 7.465, 6.983], [4.088, 4.281, 7.605], [10.306, 6.548, 5.212], [2.336, 5.461, 14.334], [8.363, 1.619, 7.556], [0.286, 5.98, 8.35], [10.026, 3.244, 10.543], [2.669, 10.062, 6.056], [7.448, 5.094, 11.916], [9.507, 0.617, 8.178], [7.537, 9.067, 8.811], [5.611, 6.534, 8.276], [2.092, 7.518, 6.042], [8.942, 9.605, 8.283], [4.738, 3.371, 6.408], [8.247, 1.568, 11.626], [9.912, 0.932, 9.676], [7.131, 2.637, 7.946], [1.788, 3.089, 7.468], [9.089, 5.088, 12.107], [5.706, 2.26, 7.179], [6.842, 6.506, 6.046], [6.896, 6.205, 12.872], [4.386, 10.235, 9.62], [9.722, 1.727, 11.032], [3.756, 5.59, 13.557], [1.407, 7.316, 16.244], [5.192, 6.887, 10.719], [3.001, 8.252, 10.795], [5.212, 9.211, 11.868], [2.014, 0.075, 10.512], [1.837, 0.886, 11.913], [10.245, 4.755, 11.052], [1.808, 2.898, 5.83], [3.081, 8.616, 6.69], [9.8, 3.017, 20.53], [2.572, 9.634, 24.841], [9.175, 5.824, 21.148], [6.072, 9.632, 24.836], [4.218, 4.792, 19.59], [0.929, 8.3, 20.809], [10.687, 4.924, 18.614], [4.323, 3.235, 24.403], [9.223, 8.731, 17.785], [5.785, 9.391, 16.154], [8.502, 1.007, 18.861], [9.335, 0.985, 16.466], [4.325, 4.704, 23.012], [7.825, 4.703, 23.021], [4.349, 10.15, 20.388], [2.581, 7.191, 24.785], [9.434, 8.456, 20.851], [0.822, 4.707, 23.024], [7.822, 3.23, 24.407], [8.817, 7.668, 14.915], [6.071, 0.712, 21.09], [9.572, 7.19, 24.792], [4.419, 6.962, 20.656], [0.82, 1.633, 20.647], [8.957, 3.485, 17.741], [3.064, 8.687, 20.866], [6.797, 7.849, 17.134], [2.576, 4.383, 24.832], [7.827, 1.978, 22.821], [10.215, 10.375, 18.013], [4.331, 7.232, 22.826], [0.815, 1.981, 22.826], [2.302, 4.3, 17.486], [6.075, 5.822, 23.309], [0.82, 9.953, 23.027], [7.826, 7.231, 22.83], [7.197, 3.344, 19.951], [4.321, 9.952, 23.02], [9.571, 4.382, 24.84], [7.872, 1.68, 20.738], [2.169, 5.429, 19.249], [4.324, 8.484, 24.413], [2.754, 1.088, 17.559], [0.822, 8.486, 24.42], [9.573, 5.823, 23.316], [10.444, 5.122, 15.578], [6.074, 1.939, 24.773], [7.823, 8.483, 24.417], [4.322, 1.978, 22.821], [9.58, 0.696, 21.292], [7.825, 9.95, 23.022], [6.074, 7.188, 24.786], [2.621, 8.286, 17.621], [0.821, 3.235, 24.411], [2.509, 6.117, 21.165], [6.074, 11.066, 23.304], [0.825, 7.233, 22.835], [9.571, 9.634, 24.845], [2.571, 11.07, 23.309], [6.07, 4.38, 24.833], [8.829, 4.478, 19.66], [4.869, 5.04, 14.56], [2.173, 3.417, 20.392], [3.878, 7.114, 13.001], [2.571, 1.943, 24.777], [9.571, 11.07, 23.31], [7.81, 7.4, 20.766], [2.576, 5.823, 23.31], [0.757, 10.105, 19.781], [9.569, 1.94, 24.784], [1.189, 7.371, 19.085], [5.708, 8.545, 20.358], [2.368, 2.035, 15.642], [6.152, 6.089, 21.223], [1.497, 10.023, 17.07], [6.572, 10.758, 17.291], [4.231, 10.84, 15.693], [3.748, 4.615, 12.247], [3.666, 9.953, 18.445], [5.538, 6.104, 16.112], [7.806, 1.802, 17.213], [4.116, 8.228, 16.36], [7.166, 5.308, 16.158], [8.536, 7.044, 17.172], [3.61, 6.911, 18.721], [2.732, 0.836, 21.152], [3.608, 1.497, 14.385], [1.064, 1.754, 18.448], [0.773, 6.55, 14.714], [4.081, 3.112, 20.433], [4.062, 1.934, 18.899], [6.923, 9.783, 14.554], [5.938, 7.559, 14.779], [7.993, 6.395, 18.939], [0.469, 3.758, 17.08], [7.486, 8.12, 13.69]]}, "run_times": ["melt and quench of 2 cells with the learned potential PET-MAD, 64 runs (168 atoms): 2,813 to 6,024 s each on 4 vCPUs (AMD EPYC, Intel Xeon).", "r²SCAN relaxation, 128 runs (168 atoms): 122 to 810 s each on 16 vCPUs (AMD EPYC, Intel Xeon).", "HSE06 single point, 4 runs (168 atoms): 427 to 714 s each on 16 vCPUs (AMD EPYC, Intel Xeon)."]}